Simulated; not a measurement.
{"formula": "CsRu(SO4)2", "space_group": "R-3", "property": "orbital make-up of the electronic states", "method": {"name": "r²SCAN, with Löwdin's projections of the states", "program": "our DFT code", "known_error": "In our tests on 61 crystals, our DFT code and VASP agreed within 0.05 eV on a centre and 1 point on a share nine times in ten, but another choice of orbitals often changes a share by 10 to 60% of itself, and typically moves a centre by 0.1 eV, or by 0.3 for an early metal's d and 0.7 for a metal's p."}, "notes": ["Our DFT code projects the states on free atoms' orbitals, made orthogonal by Löwdin's method, and our own script averages over energy, so counts and shares are approximate.", "A shell's centre is the mean energy of the middle 80% of its filled states, over all its element's atoms, and its marks are the means around their 10% and 90% points. Its count includes its share of the bonds, so a formally empty shell has one too.", "What a shell has below the lowest energy that is counted, as in the 2s bands of N, O and F, is left out, so its count can be short.", "Energies are from the valence-band top, and states are counted down to −12 eV, or −17 for Cs 5p. A shell may have gaps between its marks, so its centre is a mean and needn't be a level. Weight in a distant band can pull a mark far out, and the centre too.", "The shares of the highest filled and the lowest empty state are means over any states that are degenerate with them. Those within 0.3 eV can differ, since a flatter band nearby can outweigh that state.", "The rest of the states lies in shells that aren't named, such as most elements' outer s, or in no orbital, as between the atoms. Most metals' empty p shells aren't projected on, so their neighbours' counts and shares take in part of that weight.", "The empty d shell of Cs isn't projected on, so the other atoms' shares take in part of that weight.", "These states are calculated without spin–orbit coupling, which would split Cs 5p.", "The remaining notes are on the crystal's structure and ground state.", "r²SCAN can choose the wrong magnetic order, or give one to a crystal that really has none."], "caution": "The crystal's structure or ground state is in some doubt; see the notes after the results.", "values": {"filled_shells": {"Cs 5p": {"electrons_per_atom": 6.0, "centre_eV": -7.31, "lower_mark_eV": -8.0, "upper_mark_eV": -6.2}, "Ru 4d": {"electrons_per_atom": 6.2, "centre_eV": -2.08, "lower_mark_eV": -7.7, "upper_mark_eV": -0.1}, "S 3p": {"electrons_per_atom": 1.2, "centre_eV": -8.07, "lower_mark_eV": -9.2, "upper_mark_eV": -4.7}, "O 2p": {"electrons_per_atom": 4.9, "centre_eV": -4.88, "lower_mark_eV": -9.1, "upper_mark_eV": -2.3}}, "shares_within_0.3_eV_of_the_valence_band_top_percent": {"Ru 4d": 77, "O 2p": 19, "S 3p": 1, "the rest": 3}, "shares_within_0.3_eV_of_the_conduction_band_bottom_percent": {"Ru 4d": 79, "O 2p": 18, "S 3p": 1, "the rest": 2}, "shares_of_the_highest_filled_state_percent": {"Ru 4d": 75, "O 2p": 22, "the rest": 3}, "shares_of_the_lowest_empty_state_percent": {"Ru 4d": 80, "O 2p": 16, "S 3p": 2, "the rest": 2}}, "structure": {"cell": {"a": 4.823, "c": 26.858}, "sites": [["Cs", "3a", 0, 0, 0], ["Ru", "3b", 0, 0, 0.5], ["S", "6c", 0, 0, 0.2298], ["O", "6c", 0, 0, 0.284], ["O", "18f", 0.0192, 0.3019, 0.2117]], "relaxed_in": "r²SCAN", "starting_structure": "a calculated one, made by putting other elements into a structure from the Materials Project or the Crystallography Open Database and relaxing it with the learned potential PET-OMat"}, "ground_state": {"method": "r²SCAN", "program": "our DFT code", "energy_above_hull_meV_per_atom": 0, "magnetic_order": "antiferromagnetic", "kind_of_order_is_decided_in_this_method": false}, "notes_on_the_results": {"notes": ["The highest energy at which Cs 5p holds most of the states is −6.84 eV, and the next band begins 0.80 eV above that.", "The remaining notes are on the crystal's structure and ground state.", "The magnetic order is undecided, since the lowest states are too close to rank with confidence.", "The gap depends on the order: in r²SCAN and on the same k-points, another state, with a net moment of 1.0 μB per formula unit, has a gap that is 0.13 eV narrower.", "Without a U, the gap in r²SCAN of a compound with moments on an open d shell can be several times too narrow.", "The ground state leaves out spin–orbit coupling, which is strong on Ru, and can change or remove the moments, and with them the order and any gap."]}, "run_times": {"this_property": ["Our DFT code, r²SCAN single point with density of states (24 atoms, 112 k-points, 588-point k-mesh for the density of states, spin-polarised): 2.0 min on 16 vCPUs (Intel Xeon)."]}}